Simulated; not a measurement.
{"formula": "H5As3O10", "space_group": "P-1", "property": "shifts of the vibrations at Γ with pressure", "method": {"name": "harmonic modes at Γ, from force constants by displacements in r²SCAN+rVV10, in cells with 2% less and more volume, with the shape and atoms relaxed", "program": "The DFT code, with our own scripts for the modes and their slopes", "known_error": "In our tests on 14 insulators without moments, half of 62 measured slopes, all under 10 cm⁻¹ per GPa, were met within 0.4, and nine in ten within 1.1."}, "notes": ["A Grüneisen parameter is −d ln ν/d ln V, and a slope is that times the frequency over the bulk modulus, both at zero pressure and 0 K.", "A line whose frequency is imaginary or zero is given no shift.", "In our tests, two codes' Grüneisen parameters differed by up to 0.15 for lines above 170 cm⁻¹, and mostly by up to 0.4 for those from 90 to 150, and none under 90 was compared. For a line near 90 cm⁻¹ that pressure softens fast, they were −5.9 and −4.4.", "Polar modes are taken at their transverse frequencies.", "The cell's angles change too, so the axes' changes needn't add up to the volume's.", "A negative frequency is an imaginary one.", "The remaining notes are on the crystal's structure and ground state.", "The gap in r²SCAN+rVV10 is typically 20 to 30% too narrow, by our tests."], "caution": "Some of these results are doubtful; see the notes after them.", "values": {"highest_mode_slope_cm-1_per_GPa": null, "highest_mode_gruneisen_parameter": null, "least_gruneisen_parameter_of_modes_from_50_cm-1": null, "modes": [{"frequency_cm-1": -486, "symmetry": "Au", "allowed_in": "infrared", "gruneisen_parameter": null, "slope_cm-1_per_GPa": null, "kinetic_energy_and_motion": "H 56%, O 27%, As 16%"}, {"frequency_cm-1": 112, "symmetry": "Ag", "allowed_in": "Raman", "gruneisen_parameter": null, "slope_cm-1_per_GPa": null, "kinetic_energy_and_motion": "O 65%, As 35%"}, {"frequency_cm-1": 119, "symmetry": "Ag", "allowed_in": "Raman", "gruneisen_parameter": null, "slope_cm-1_per_GPa": null, "kinetic_energy_and_motion": "O 68%, As 30%"}, {"frequency_cm-1": 133, "symmetry": "Au", "allowed_in": "infrared", "gruneisen_parameter": null, "slope_cm-1_per_GPa": null, "kinetic_energy_and_motion": "O 67%, As 31%"}, {"frequency_cm-1": 158, "symmetry": "Ag", "allowed_in": "Raman", "gruneisen_parameter": null, "slope_cm-1_per_GPa": null, "kinetic_energy_and_motion": "O 60%, As 39%"}, {"frequency_cm-1": 193, "symmetry": "Au", "allowed_in": "infrared", "gruneisen_parameter": null, "slope_cm-1_per_GPa": null, "kinetic_energy_and_motion": "O 78%, As 19%"}, {"frequency_cm-1": 195, "symmetry": "Ag", "allowed_in": "Raman", "gruneisen_parameter": null, "slope_cm-1_per_GPa": null, "kinetic_energy_and_motion": "O 76%, As 21%"}, {"frequency_cm-1": 210, "symmetry": "Au", "allowed_in": "infrared", "gruneisen_parameter": null, "slope_cm-1_per_GPa": null, "kinetic_energy_and_motion": "O 61%, As 37%"}, {"frequency_cm-1": 215, "symmetry": "Ag", "allowed_in": "Raman", "gruneisen_parameter": null, "slope_cm-1_per_GPa": null, "kinetic_energy_and_motion": "O 63%, As 34%"}, {"frequency_cm-1": 227, "symmetry": "Au", "allowed_in": "infrared", "gruneisen_parameter": null, "slope_cm-1_per_GPa": null, "kinetic_energy_and_motion": "O 62%, As 36%"}, {"frequency_cm-1": 248, "symmetry": "Ag", "allowed_in": "Raman", "gruneisen_parameter": null, "slope_cm-1_per_GPa": null, "kinetic_energy_and_motion": "O 92%"}, {"frequency_cm-1": 269, "symmetry": "Au", "allowed_in": "infrared", "gruneisen_parameter": null, "slope_cm-1_per_GPa": null, "kinetic_energy_and_motion": "O 79%, As 19%"}, {"frequency_cm-1": 278, "symmetry": "Ag", "allowed_in": "Raman", "gruneisen_parameter": null, "slope_cm-1_per_GPa": null, "kinetic_energy_and_motion": "O 65%, As 28%"}, {"frequency_cm-1": 296, "symmetry": "Au", "allowed_in": "infrared", "gruneisen_parameter": null, "slope_cm-1_per_GPa": null, "kinetic_energy_and_motion": "O 85%"}, {"frequency_cm-1": 303, "symmetry": "Ag", "allowed_in": "Raman", "gruneisen_parameter": null, "slope_cm-1_per_GPa": null, "kinetic_energy_and_motion": "O 88%"}, {"frequency_cm-1": 313, "symmetry": "Au", "allowed_in": "infrared", "gruneisen_parameter": null, "slope_cm-1_per_GPa": null, "kinetic_energy_and_motion": "O 80%"}, {"frequency_cm-1": 317, "symmetry": "Au", "allowed_in": "infrared", "gruneisen_parameter": null, "slope_cm-1_per_GPa": null, "kinetic_energy_and_motion": "O 80%"}, {"frequency_cm-1": 339, "symmetry": "Ag", "allowed_in": "Raman", "gruneisen_parameter": null, "slope_cm-1_per_GPa": null, "kinetic_energy_and_motion": "O 65%, As 35%"}, {"frequency_cm-1": 358, "symmetry": "Au", "allowed_in": "infrared", "gruneisen_parameter": null, "slope_cm-1_per_GPa": null, "kinetic_energy_and_motion": "As 62%, O 36%"}, {"frequency_cm-1": 375, "symmetry": "Au", "allowed_in": "infrared", "gruneisen_parameter": null, "slope_cm-1_per_GPa": null, "kinetic_energy_and_motion": "O 61%, As 35%"}, {"frequency_cm-1": 400, "symmetry": "Ag", "allowed_in": "Raman", "gruneisen_parameter": null, "slope_cm-1_per_GPa": null, "kinetic_energy_and_motion": "O 97%"}, {"frequency_cm-1": 464, "symmetry": "Au", "allowed_in": "infrared", "gruneisen_parameter": null, "slope_cm-1_per_GPa": null, "kinetic_energy_and_motion": "O 83%"}, {"frequency_cm-1": 493, "symmetry": "Au", "allowed_in": "infrared", "gruneisen_parameter": null, "slope_cm-1_per_GPa": null, "kinetic_energy_and_motion": "O 44%, H 38%, As 18%"}, {"frequency_cm-1": 497, "symmetry": "Ag", "allowed_in": "Raman", "gruneisen_parameter": null, "slope_cm-1_per_GPa": null, "kinetic_energy_and_motion": "O 95%"}, {"frequency_cm-1": 519, "symmetry": "Ag", "allowed_in": "Raman", "gruneisen_parameter": null, "slope_cm-1_per_GPa": null, "kinetic_energy_and_motion": "O 89%"}, {"frequency_cm-1": 574, "symmetry": "Au", "allowed_in": "infrared", "gruneisen_parameter": null, "slope_cm-1_per_GPa": null, "kinetic_energy_and_motion": "O 58%, H 31%"}, {"frequency_cm-1": 586, "symmetry": "Au", "allowed_in": "infrared", "gruneisen_parameter": null, "slope_cm-1_per_GPa": null, "kinetic_energy_and_motion": "O 53%, H 43%"}, {"frequency_cm-1": 607, "symmetry": "Ag", "allowed_in": "Raman", "gruneisen_parameter": null, "slope_cm-1_per_GPa": null, "kinetic_energy_and_motion": "O 77%, H 19%"}, {"frequency_cm-1": 645, "symmetry": "Ag", "allowed_in": "Raman", "gruneisen_parameter": null, "slope_cm-1_per_GPa": null, "kinetic_energy_and_motion": "O 75%, H 24%"}, {"frequency_cm-1": 667, "symmetry": "Ag", "allowed_in": "Raman", "gruneisen_parameter": null, "slope_cm-1_per_GPa": null, "kinetic_energy_and_motion": "H 60%, O 39%"}, {"frequency_cm-1": 714, "symmetry": "Au", "allowed_in": "infrared", "gruneisen_parameter": null, "slope_cm-1_per_GPa": null, "kinetic_energy_and_motion": "H 54%, O 36%"}, {"frequency_cm-1": 719, "symmetry": "Ag", "allowed_in": "Raman", "gruneisen_parameter": null, "slope_cm-1_per_GPa": null, "kinetic_energy_and_motion": "H 83%, O 16%"}, {"frequency_cm-1": 747, "symmetry": "Au", "allowed_in": "infrared", "gruneisen_parameter": null, "slope_cm-1_per_GPa": null, "kinetic_energy_and_motion": "O 52%, H 32%, As 17%"}, {"frequency_cm-1": 766, "symmetry": "Au", "allowed_in": "infrared", "gruneisen_parameter": null, "slope_cm-1_per_GPa": null, "kinetic_energy_and_motion": "O 79%, As 17%"}, {"frequency_cm-1": 774, "symmetry": "Ag", "allowed_in": "Raman", "gruneisen_parameter": null, "slope_cm-1_per_GPa": null, "kinetic_energy_and_motion": "O 81%, As 16%"}, {"frequency_cm-1": 800, "symmetry": "Ag", "allowed_in": "Raman", "gruneisen_parameter": null, "slope_cm-1_per_GPa": null, "kinetic_energy_and_motion": "O 81%, As 15%"}, {"frequency_cm-1": 828, "symmetry": "Au", "allowed_in": "infrared", "gruneisen_parameter": null, "slope_cm-1_per_GPa": null, "kinetic_energy_and_motion": "O 86%"}, {"frequency_cm-1": 844, "symmetry": "Au", "allowed_in": "infrared", "gruneisen_parameter": null, "slope_cm-1_per_GPa": null, "kinetic_energy_and_motion": "O 87%"}, {"frequency_cm-1": 872, "symmetry": "Ag", "allowed_in": "Raman", "gruneisen_parameter": null, "slope_cm-1_per_GPa": null, "kinetic_energy_and_motion": "O 96%"}, {"frequency_cm-1": 901, "symmetry": "Ag", "allowed_in": "Raman", "gruneisen_parameter": null, "slope_cm-1_per_GPa": null, "kinetic_energy_and_motion": "O 84%"}, {"frequency_cm-1": 943, "symmetry": "Au", "allowed_in": "infrared", "gruneisen_parameter": null, "slope_cm-1_per_GPa": null, "kinetic_energy_and_motion": "O 49%, H 30%, As 20%"}, {"frequency_cm-1": 1050, "symmetry": "Au", "allowed_in": "infrared", "gruneisen_parameter": null, "slope_cm-1_per_GPa": null, "kinetic_energy_and_motion": "H 97%"}, {"frequency_cm-1": 1120, "symmetry": "Ag", "allowed_in": "Raman", "gruneisen_parameter": null, "slope_cm-1_per_GPa": null, "kinetic_energy_and_motion": "H 91%"}, {"frequency_cm-1": 1141, "symmetry": "Au", "allowed_in": "infrared", "gruneisen_parameter": null, "slope_cm-1_per_GPa": null, "kinetic_energy_and_motion": "H 89%"}, {"frequency_cm-1": 1240, "symmetry": "Au", "allowed_in": "infrared", "gruneisen_parameter": null, "slope_cm-1_per_GPa": null, "kinetic_energy_and_motion": "H 92%"}, {"frequency_cm-1": 1266, "symmetry": "Ag", "allowed_in": "Raman", "gruneisen_parameter": null, "slope_cm-1_per_GPa": null, "kinetic_energy_and_motion": "H 92%"}, {"frequency_cm-1": 1500, "symmetry": "Au", "allowed_in": "infrared", "gruneisen_parameter": null, "slope_cm-1_per_GPa": null, "kinetic_energy_and_motion": "H 96%"}, {"frequency_cm-1": 3086, "symmetry": "Ag", "allowed_in": "Raman", "gruneisen_parameter": null, "slope_cm-1_per_GPa": null, "kinetic_energy_and_motion": "H 94%; stretches O–H"}, {"frequency_cm-1": 3113, "symmetry": "Au", "allowed_in": "infrared", "gruneisen_parameter": null, "slope_cm-1_per_GPa": null, "kinetic_energy_and_motion": "H 94%; stretches O–H"}, {"frequency_cm-1": 3482, "symmetry": "Ag", "allowed_in": "Raman", "gruneisen_parameter": null, "slope_cm-1_per_GPa": null, "kinetic_energy_and_motion": "H 94%; stretches O–H"}, {"frequency_cm-1": 3485, "symmetry": "Au", "allowed_in": "infrared", "gruneisen_parameter": null, "slope_cm-1_per_GPa": null, "kinetic_energy_and_motion": "H 94%; stretches O–H"}], "bulk_modulus_GPa": 28, "percent_change_of_axes_for_1_percent_of_volume": {"a": 0.13, "b": 0.31, "c": 0.47}}, "structure": {"cell": {"a": 4.666, "b": 5.645, "c": 7.128, "alpha": 100.49, "beta": 98.03, "gamma": 100.67}, "sites": [["H", "1a", 0, 0, 0], ["H", "2i", 0.2205, 0.6654, 0.8937], ["H", "2i", 0.439, 0.3009, 0.3293], ["As", "1f", 0.5, 0, 0.5], ["As", "2i", 0.1079, 0.2591, 0.7727], ["O", "2i", 0.0004, 0.794, 0.021], ["O", "2i", 0.1817, 0.735, 0.3979], ["O", "2i", 0.3228, 0.5515, 0.8169], ["O", "2i", 0.3341, 0.0633, 0.7229], ["O", "2i", 0.3096, 0.1986, 0.3945]], "relaxed_in": "r²SCAN+rVV10", "starting_structure": "a calculated one from the Materials Project"}, "ground_state": {"method": "r²SCAN+rVV10", "program": "dft", "energy_above_hull_meV_per_atom": 0, "magnetic_order": "none"}, "notes_on_the_results": {"notes": ["The lines at 3086 and 3113 cm⁻¹ move too unevenly on the two sides to have a single slope. Squeezing and stretching give Grüneisen parameters of −0.03 and −0.10 at 3086 cm⁻¹; −0.05 and −0.11 at 3113 cm⁻¹. Any other figure for such a line is the mean of the two sides', and counts as no value.", "An imaginary frequency means that in r²SCAN+rVV10 the crystal would distort along that vibration. Moving the atoms along the vibration at 486i cm⁻¹ would lower the space group to P1.", "No shift counts as a value, since the structure is unstable as calculated.", "Its harmonic spectrum, by frozen waves, has a mode of 485i cm⁻¹ at Γ, so the crystal may distort at 0 K, and all of this is for the undistorted structure."]}, "run_times": {"this_property": ["r²SCAN+rVV10 relaxation in a fixed cell, 11 runs (18 atoms, 240 k-points): from 14 s (1 step) to 38 s (7 steps) on 16 vCPUs (AMD EPYC), summing to 5.0 min.", "r²SCAN+rVV10 finite-difference Γ-point phonons with their ground state, 3 runs (18 atoms, 60 k-points): 2.3 to 3.0 min each on 16 vCPUs, summing to 8.1 min.", "Together these used 3.5 vCPU-hours."]}}